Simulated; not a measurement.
{"formula": "Rh4Zn2InSn", "space_group": "P4/mmm", "property": "Mössbauer parameters", "of": {"nucleus": "119Sn"}, "method": {"name": "r²SCAN", "program": "dft", "known_error": "In our tests its isomer shifts missed 27 measured ones by 0.12 mm/s on average, and its splittings were typically a quarter off, and too large for tin(II)."}, "notes": ["The parameters are for atoms at rest. Velocities are for the γ ray of 23.87 keV. The splitting has the sign of eQVzz, for the excited level's tabulated quadrupole moment Q of −132 mb (Stone, IAEA, INDC(NDS)-0833, 2021).", "The isomer shift is against CaSnO₃ or SnO₂, from the density at the nucleus by a straight line that is fitted to the measured shifts of 27 sites. How well it ranks similar crystals hasn't been tested.", "Spin–orbit coupling is left out, which can move the gradients at and beside In and Sn. In our tests it moved some heavy elements' by next to nothing, and Bi's in Bi₂Se₃ by over half."], "structure": {"cell": {"a": 4.383, "c": 6.207}, "sites": [["Rh", "4i", 0, 0.5, 0.246], ["Zn", "1a", 0, 0, 0], ["Zn", "1d", 0.5, 0.5, 0.5], ["In", "1b", 0, 0, 0.5], ["Sn", "1c", 0.5, 0.5, 0]], "relaxed_in": "r²SCAN", "starting_structure": "a calculated one from the Open Quantum Materials Database"}, "values": {"sites": {"Sn": {"isomer_shift_mm_per_s": 1.25, "quadrupole_splitting_mm_per_s": -0.04, "Vzz_1e21_V_per_m2": 0.42, "asymmetry": 0, "Vzz_axis": "along c"}}}, "ground_state": {"method": "r²SCAN", "program": "dft", "energy_above_hull_meV_per_atom": 0, "magnetic_order": "none"}, "notes_on_the_results": {"notes": ["By Löwdin's projections, Sn's valence shell holds 1.32 s and 2.87 p electrons, of which the p orbital along the axis of Vzz holds 0.95 electrons, and the two across it 0.96 each on average. These counts move charge from anions to cations, so they compare only between sites with like neighbours, and to about 0.03 electron. In our tests an imbalance of under 0.2 electron followed the gradient poorly. In a few test crystals an s electron was worth about +3.6 mm/s of shift, and a p electron −0.4."]}, "run_times": {"this_property": ["r²SCAN single point with electric field gradients (8 atoms, 3,380 k-points): 15 s on 16 vCPUs (AMD EPYC).", "r²SCAN single point with electric field gradients (8 atoms, 1,536 k-points): 33 s on 4 vCPUs (AMD EPYC).", "r²SCAN single point (8 atoms, 720 k-points): 21 s on 4 vCPUs (AMD EPYC).", "Together these used 7.6 vCPU-minutes."]}}